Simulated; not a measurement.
{"formula": "ZnIn2Po4", "space_group": "I-4", "property": "spin–orbit splittings at the band edges", "method": {"name": "r²SCAN with spin–orbit coupling", "program": "dft", "known_error": "In our tests on 11 semiconductors with no atom heavier than tellurium, r²SCAN's split-off energies were typically 5% under the measured ones (in Carrier and Wei, arXiv:cond-mat/0403409), while its gaps are usually too narrow, and its spin splittings have had only one test against measurement (Sakano et al., arXiv:1205.3005)."}, "notes": ["The bands, and so the gap, were made self-consistent with spin–orbit coupling, with no atom moved.", "The remaining notes are on the crystal's structure and ground state.", "Nearly all the compounds of Po from which the hull is built are copies of like elements' compounds, so a missing competing phase is likelier than usual.", "Without spin–orbit coupling, the gap in r²SCAN+rVV10 of a compound of Pb, Bi or Po can be far wider than the real one, as it is in PbTe and Bi₂Te₃.", "With spin–orbit coupling a gap in r²SCAN+rVV10 is usually too narrow, so it needn't be nearer the real one than the gap without."], "values": {"r²SCAN_gap_without_the_coupling_eV": 0.41, "r²SCAN_gap_with_the_coupling_eV": 0.0}, "structure": {"cell": {"a": 6.301, "c": 12.702}, "sites": [["Zn", "2a", 0, 0, 0], ["In", "2b", 0, 0, 0.5], ["In", "2c", 0, 0.5, 0.25], ["Po", "8g", 0.2072, 0.2706, 0.8654]], "relaxed_in": "r²SCAN+rVV10", "starting_structure": "a guess, made by putting other elements into another crystal's structure, with its cell estimated from like compounds, by learned potentials and a fit to DFT's volumes"}, "ground_state": {"method": "r²SCAN+rVV10", "program": "dft", "energy_above_hull_meV_per_atom": 0, "magnetic_order": "none"}, "notes_on_the_results": {"notes": ["With the coupling any gap is under 0.05 eV in this functional, so there are no band edges to tell of."]}, "run_times": {"this_property": ["r²SCAN single point, 2 runs (7 atoms): 18 s (36 k-points) and 40 s (144 k-points) on 4 vCPUs (Intel Xeon).", "r²SCAN single point with band energies, 4 runs (7 atoms, 5×5×5 k-mesh): from 23 s (bands at 15 k-points) to 89 s (bands at 80 k-points) on 4 vCPUs (Intel Xeon), summing to 3.5 min.", "r²SCAN+SOC single point with band energies (7 atoms, 75 k-points, with a search for the band edges over many further k-points): 7.5 min on 16 vCPUs (Intel Xeon).", "Together these used 2.3 vCPU-hours."]}}